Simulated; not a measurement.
{"series": "A free film of monoclinic (P2₁/c) Hf0.5Zr0.5O2 with (-111) faces, in a 2×1 cell, at its crystal's own lattice, bare", "what_changes": "the thickness", "about": "These values are gathered from the members' own records, and the series may have further members that aren't given here. A pair of members is compared in the methods that have both. The methods disagree on it if two put it in opposite orders, each by more than any stated margin, and it's otherwise too close to tell if one is within that margin. Signs are counted likewise. A percentage is null where the mean size is within the margin. Agreement between methods doesn't show that they're right.", "quantities": [{"quantity": "the mean surface energy of its two faces, in J/m²", "methods_and_checks": ["Single points, in VASP unless another code is named, on r²SCAN+rVV10 structures that the learned potential PET-MAD searched, at 0 K with static nuclei. One-shot HSE06 is HSE06's energy and levels on r²SCAN+rVV10's orbitals, without self-consistency. r²SCAN+rVV10's bare surface energies, as means over Wulff shapes, against 17 measured on oxides, nearly all by calorimetry on powders: 28% off on average (our mark is 25%), and 7 are too large in size; the changes between them are 79% off (mark 50%), and 37 of 49 go the right way. This missed our marks. The measurements disagree too: monoclinic ZrO2 has 3.45 J/m² by its heat of solution (Radha et al., 2009), and 1.93 by that of adsorbing water (Drazin and Castro, 2015). r²SCAN+rVV10's shifts of the outer atoms, against 18 from diffraction on TiO2, Al2O3, MgO and ZnO: 64% off on average (our mark is 40%), and 12 are too large in size; 16 of 18 have the right sign. This missed our marks. A search with twice the effort, from another seed, found a lower form, by over 0.02 J/m², in 0 of 40 bare films that keep their phase. The largest gain was 0.00 J/m², or 0% of their mean surface energy. The records give the forms so found, but a film with no such start may have missed as much."], "members": [{"member": "5 layers", "r²SCAN+rVV10": 1.429, "r²SCAN": 1.197, "PBEsol": 1.128, "LDA": 1.343, "one-shot HSE06": 1.083}, {"member": "6 layers", "r²SCAN+rVV10": 1.429, "r²SCAN": 1.196, "PBEsol": 1.126, "LDA": 1.341, "one-shot HSE06": 1.082}], "agreement": {"margin": 0.02, "all methods": {"on_each_member's_sign": {"agree": 2, "disagree": 0}, "on_each_pair's_order": {"agree": 0, "disagree": 0, "too_close_to_tell": 1}}, "r²SCAN against r²SCAN+rVV10": {"on_each_member's_sign": {"agree": 2, "disagree": 0}, "on_each_pair's_order": {"agree": 0, "disagree": 0, "too_close_to_tell": 1}, "mean_difference": -0.233, "mean_absolute_difference_as_percent_of_the_mean_size": 16.3, "mean_absolute_difference_in_changes_between_members_as_percent_of_their_mean_size": null}, "PBEsol against r²SCAN+rVV10": {"on_each_member's_sign": {"agree": 2, "disagree": 0}, "on_each_pair's_order": {"agree": 0, "disagree": 0, "too_close_to_tell": 1}, "mean_difference": -0.302, "mean_absolute_difference_as_percent_of_the_mean_size": 21.1, "mean_absolute_difference_in_changes_between_members_as_percent_of_their_mean_size": null}, "LDA against r²SCAN+rVV10": {"on_each_member's_sign": {"agree": 2, "disagree": 0}, "on_each_pair's_order": {"agree": 0, "disagree": 0, "too_close_to_tell": 1}, "mean_difference": -0.087, "mean_absolute_difference_as_percent_of_the_mean_size": 6.1, "mean_absolute_difference_in_changes_between_members_as_percent_of_their_mean_size": null}, "one-shot HSE06 against r²SCAN+rVV10": {"on_each_member's_sign": {"agree": 2, "disagree": 0}, "on_each_pair's_order": {"agree": 0, "disagree": 0, "too_close_to_tell": 1}, "mean_difference": -0.347, "mean_absolute_difference_as_percent_of_the_mean_size": 24.2, "mean_absolute_difference_in_changes_between_members_as_percent_of_their_mean_size": null}}}, {"quantity": "the film's energy over the compound's usual crystal, in meV per cation", "methods_and_checks": ["Single points, in VASP unless another code is named, on r²SCAN+rVV10 structures that the learned potential PET-MAD searched, at 0 K with static nuclei. One-shot HSE06 is HSE06's energy and levels on r²SCAN+rVV10's orbitals, without self-consistency. r²SCAN+rVV10's bare surface energies, as means over Wulff shapes, against 17 measured on oxides, nearly all by calorimetry on powders: 28% off on average (our mark is 25%), and 7 are too large in size; the changes between them are 79% off (mark 50%), and 37 of 49 go the right way. This missed our marks. The measurements disagree too: monoclinic ZrO2 has 3.45 J/m² by its heat of solution (Radha et al., 2009), and 1.93 by that of adsorbing water (Drazin and Castro, 2015). r²SCAN+rVV10's shifts of the outer atoms, against 18 from diffraction on TiO2, Al2O3, MgO and ZnO: 64% off on average (our mark is 40%), and 12 are too large in size; 16 of 18 have the right sign. This missed our marks. A search with twice the effort, from another seed, found a lower form, by over 0.02 J/m², in 0 of 40 bare films that keep their phase. The largest gain was 0.00 J/m², or 0% of their mean surface energy. The records give the forms so found, but a film with no such start may have missed as much."], "members": [{"member": "5 layers", "r²SCAN+rVV10": 392.3, "r²SCAN": 328.5, "PBEsol": 309.5, "LDA": 368.5, "one-shot HSE06": 297.3}, {"member": "6 layers", "r²SCAN+rVV10": 326.8, "r²SCAN": 273.5, "PBEsol": 257.6, "LDA": 306.7, "one-shot HSE06": 247.4}], "agreement": {"margin": 3.0, "all methods": {"on_each_member's_sign": {"agree": 2, "disagree": 0}, "on_each_pair's_order": {"agree": 1, "disagree": 0}}, "r²SCAN against r²SCAN+rVV10": {"on_each_member's_sign": {"agree": 2, "disagree": 0}, "on_each_pair's_order": {"agree": 1, "disagree": 0}, "mean_difference": -58.6, "mean_absolute_difference_as_percent_of_the_mean_size": 16.3, "mean_absolute_difference_in_changes_between_members_as_percent_of_their_mean_size": 16.0}, "PBEsol against r²SCAN+rVV10": {"on_each_member's_sign": {"agree": 2, "disagree": 0}, "on_each_pair's_order": {"agree": 1, "disagree": 0}, "mean_difference": -76.0, "mean_absolute_difference_as_percent_of_the_mean_size": 21.1, "mean_absolute_difference_in_changes_between_members_as_percent_of_their_mean_size": 20.8}, "LDA against r²SCAN+rVV10": {"on_each_member's_sign": {"agree": 2, "disagree": 0}, "on_each_pair's_order": {"agree": 1, "disagree": 0}, "mean_difference": -22.0, "mean_absolute_difference_as_percent_of_the_mean_size": 6.1, "mean_absolute_difference_in_changes_between_members_as_percent_of_their_mean_size": 5.6}, "one-shot HSE06 against r²SCAN+rVV10": {"on_each_member's_sign": {"agree": 2, "disagree": 0}, "on_each_pair's_order": {"agree": 1, "disagree": 0}, "mean_difference": -87.2, "mean_absolute_difference_as_percent_of_the_mean_size": 24.3, "mean_absolute_difference_in_changes_between_members_as_percent_of_their_mean_size": 23.8}}}, {"quantity": "the film's gap, in eV", "methods_and_checks": ["Single points, in VASP unless another code is named, on r²SCAN+rVV10 structures that the learned potential PET-MAD searched, at 0 K with static nuclei. One-shot HSE06 is HSE06's energy and levels on r²SCAN+rVV10's orbitals, without self-consistency. The crystals' ionisation energies in HSE06, one-shot or self-consistent, against 9 from photoemission on oxides and GaN: 7% off on average (our mark is 10%), and 3 are too large in size; the changes between them are 71% off (mark 50%), and 24 of 27 go the right way. This missed our marks. A search with twice the effort, from another seed, found a lower form, by over 0.02 J/m², in 0 of 40 bare films that keep their phase. The largest gain was 0.00 J/m², or 0% of their mean surface energy. The records give the forms so found, but a film with no such start may have missed as much. One-shot gaps are wider than self-consistent ones by 10% in TiO2, 32% in CeO2, and within 5% of them in our other compounds that had both."], "members": [{"member": "5 layers", "r²SCAN+rVV10": 3.98, "one-shot HSE06": 5.18}, {"member": "6 layers", "r²SCAN+rVV10": 3.94, "one-shot HSE06": 5.14}], "agreement": {"margin": 0.05, "one-shot HSE06 against r²SCAN+rVV10": {"on_each_member's_sign": {"agree": 2, "disagree": 0}, "on_each_pair's_order": {"agree": 0, "disagree": 0, "too_close_to_tell": 1}, "mean_difference": 1.2, "mean_absolute_difference_as_percent_of_the_mean_size": 30.3, "mean_absolute_difference_in_changes_between_members_as_percent_of_their_mean_size": null}}}, {"quantity": "the crystal's ionisation energy through the film's faces, as their mean, in eV", "methods_and_checks": ["Single points, in VASP unless another code is named, on r²SCAN+rVV10 structures that the learned potential PET-MAD searched, at 0 K with static nuclei. One-shot HSE06 is HSE06's energy and levels on r²SCAN+rVV10's orbitals, without self-consistency. The crystals' ionisation energies in HSE06, one-shot or self-consistent, against 9 from photoemission on oxides and GaN: 7% off on average (our mark is 10%), and 3 are too large in size; the changes between them are 71% off (mark 50%), and 24 of 27 go the right way. This missed our marks. A search with twice the effort, from another seed, found a lower form, by over 0.02 J/m², in 0 of 40 bare films that keep their phase. The largest gain was 0.00 J/m², or 0% of their mean surface energy. The records give the forms so found, but a film with no such start may have missed as much. One-shot gaps are wider than self-consistent ones by 10% in TiO2, 32% in CeO2, and within 5% of them in our other compounds that had both."], "members": [{"member": "5 layers", "r²SCAN+rVV10": 7.21, "one-shot HSE06": 7.94}, {"member": "6 layers", "r²SCAN+rVV10": 7.22, "one-shot HSE06": 7.95}], "agreement": {"margin": 0.05, "one-shot HSE06 against r²SCAN+rVV10": {"on_each_member's_sign": {"agree": 2, "disagree": 0}, "on_each_pair's_order": {"agree": 0, "disagree": 0, "too_close_to_tell": 1}, "mean_difference": 0.73, "mean_absolute_difference_as_percent_of_the_mean_size": 10.1, "mean_absolute_difference_in_changes_between_members_as_percent_of_their_mean_size": null}}}, {"quantity": "the mean surface stress, in N/m", "methods_and_checks": ["Single points, in VASP unless another code is named, on r²SCAN+rVV10 structures that the learned potential PET-MAD searched, at 0 K with static nuclei. One-shot HSE06 is HSE06's energy and levels on r²SCAN+rVV10's orbitals, without self-consistency. It hasn't been checked against measurements. A search with twice the effort, from another seed, found a lower form, by over 0.02 J/m², in 0 of 40 bare films that keep their phase. The largest gain was 0.00 J/m², or 0% of their mean surface energy. The records give the forms so found, but a film with no such start may have missed as much."], "members": [{"member": "5 layers", "r²SCAN+rVV10": 3.03}, {"member": "6 layers", "r²SCAN+rVV10": 3.01}]}]}